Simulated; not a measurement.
{"formula": "MoSi2", "space_group": "P6_222", "property": "barrier to an atom's migration", "of": {"atom": "Si", "mechanism": "vacancy", "path": "the easiest that leads in all three directions"}, "method": {"name": "r²SCAN in a supercell, on paths from nudged elastic bands in the learned potential PET-MAD", "program": "The DFT code, with UPET 0.3.1 and ASE 3.30 for the paths"}, "notes": ["The barrier is the least energy, above the lowest form of one isolated vacancy, at which the hops that were found join into one network in three directions. The energy to make the vacancy, its binding to other defects, and zero-point motion are left out.", "The supercell has 72 atoms and repeats every 9.2 Å, with the crystal's lattice held. The supercell is neutral, but its vacancy may pass charge to the crystal's bands, and a real one may be charged.", "The potential's own values and the size corrections come from structures that the learned potential PET-MAD relaxed and DFT didn't. The potential was trained on r²SCAN.", "Each energy has its own size correction, for the strain between the defect and its periodic copies, which the potential finds in a cell of 288 atoms.", "For such a defect a potential can be much farther from DFT than for a simple ion in a salt.", "Fixed settings of the search for hops, unless a run says otherwise: BFGS relaxes the defect's forms to 0.015 eV/Å or for 150 steps, whichever comes first. A band starts with 5 to 9 images between its ends, and has springs of 1 eV/Å² and the improved tangent. FIRE moves it to 0.3 eV/Å or for 25 steps, and then, with its top image climbing and looser limits for the others, to 0.04 eV/Å or for 80 steps. A band that passes a resting place is split there. A top image that hasn't settled is then moved on its own, by BFGS. A hop is given up if its ends relax to other places, if over 0.12 eV/Å is left on its top image, or if an atom jumps over 2.2 Å between images. In a larger cell BFGS relaxes each form and saddle to 0.01 eV/Å or for 110 steps, with a saddle kept from moving along its band. Any band still running 120 minutes into the search is stopped, and so is any relaxation at 180 minutes.", "Fixed settings of DFT's correction of a hop: it takes up to 10 quasi-Newton steps, which start from the potential's force constants and move no atom over 0.2 Å. They end once the next is predicted to change the energy by under 0.02 eV, or 0.06 after the last that is allowed, and that change is added. A saddle whose first forces reach 0.15 eV/Å (rms) is also tested by a step off it, if any step is left.", "The remaining notes are on the crystal's structure and ground state.", "A real form can lie above another if it is made at high pressure or temperature. DFT can also misrank two forms, as r²SCAN puts rutile above anatase, and hcp Co above bcc.", "In an intermetallic compound, boride, carbide or silicide of a transition metal, the gap in r²SCAN can be too wide as well as too narrow."], "caution": "Some of these results are doubtful; see the notes after them.", "values": {"barrier_in_all_three_directions_eV": 0.79, "hops_calculated_in_DFT": [{"between": "two Si sites", "length_Å": 2.55, "direction": "along ⟨1 −1 2⟩", "saddle_above_the_lowest_form_eV": 0.79}], "neighbours_of_the_moving_atom": {"at_the_limiting_saddle": "2 Mo at 2.37 Å and 4 Si at 2.45 to 2.70 Å", "nearest_other_atom_there": "Mo at 3.12 Å", "nearest_Mo_there_had_they_not_moved": "2.27 Å", "nearest_Mo_when_it_is_on_its_lattice_site": "5 at 2.57 to 2.67 Å"}, "size_correction_in_the_barrier_eV": 0.02, "by_the_learned_potential_alone": {"barrier_in_all_three_directions_eV": 0.74, "energies_along_the_limiting_hop_without_size_correction_eV": [0.0, 0.2, 0.53, 0.72, 0.59, 0.24, 0.0], "limiting_hop_bows_by_Å": 0.0}}, "structure": {"cell": {"a": 4.584, "c": 6.576}, "sites": [["Mo", "3c", 0.5, 0, 0], ["Si", "6i", 0.1639, 0.3278, 0]], "relaxed_in": "r²SCAN", "starting_structure": "a calculated one from the Materials Project"}, "ground_state": {"method": "r²SCAN", "program": "dft", "energy_above_hull_meV_per_atom": 30, "magnetic_order": "none"}, "notes_on_the_results": {"notes": ["The path also needs 1 other kind of hop, with a lower saddle, which this calculation left to the potential.", "The vacancy and the saddle were both started with a spin, and ended with none.", "On the potential's vacancy and saddle, r²SCAN found forces of 0.11 eV/Å (rms). Relaxing them in r²SCAN moved atoms by up to 0.20 Å. That took 1 step for the vacancy and 1 step for the saddle.", "The easiest path, which crosses the crystal along a, or along a like direction in a separate row, takes 0.45 eV, by a calculation that rests partly on structures which only the potential relaxed.", "In the supercell the potential has 0.54 eV for the saddle that limits its own easiest path, and on the same structures, with no atom moved, a second potential, PET-OMat, has 0.67 eV.", "The search follows a limited number of forms and hops, and can miss a lower path. Of 5 candidate hops, 3 were followed to a saddle.", "The remaining notes are on the crystal's structure and ground state.", "The crystal lies 30 meV per atom above another structure of this formula, a measured one (COD 1010282) in space group I4/mmm."]}, "run_times": {"this_property": ["The learned potential PET-MAD, relaxations and nudged elastic bands for a vacancy's hops (71 atoms, at least 3 paths, minima and saddles relaxed again with 287 atoms): 1.8 min on 16 vCPUs (AMD EPYC).", "The learned potential PET-MAD, finite-difference Hessian to precondition DFT's steps, 2 runs (71 atoms): 47 to 54 s each on 4 vCPUs (AMD EPYC).", "r²SCAN single point, 4 runs (71 atoms, 2×2×2 k-mesh, spin-polarised): 29 to 33 s each on 16 vCPUs (AMD EPYC), summing to 2.0 min.", "Together these used 68 vCPU-minutes."]}}